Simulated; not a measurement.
{"formula": "MnSiO3", "space_group": "P2_1/c", "property": "relaxed structure and ground state", "method": {"name": "HSEsol", "program": "dft", "in_general": "The crystal is relaxed with density functional theory in a plane-wave PAW code, using HSEsol, a hybrid of PBEsol with a quarter of exact exchange at short range, with spin. DFT starts from a learned potential's guess (PET-MAD or PET-OMat) where that lies near the starting structure, and from the starting structure too where the guess goes far. A few collinear magnetic orders are tried wherever a moment survives, and the relaxation keeps the starting symmetry unless such an order lowers it. All this is at 0 K, for perfectly ordered crystals, without zero-point energy, spin–orbit coupling, a Hubbard U or long-range dispersion forces. Here r²SCAN relaxes each crystal first and searches its magnetic orders. HSEsol then relaxes it again on a coarser k-mesh, and its energy is corrected to the usual mesh by the change that r²SCAN shows between the two. In HSE06, where we tested it, that leaves an error of about 2 meV per atom in an insulator, and up to 20 in a metal. Where both functionals give a crystal no moments and a gap of over 0.15 eV, and r²SCAN shows that the coarser mesh displaces its structure, that is corrected in the same way.", "caveats": ["HSEsol keeps HSE06's screening length, which HSE06's authors chose partly by its agreement with 13 solids' measured band gaps, and this crystal may have been among them."]}, "values": {"volume_Å3_per_atom": 11.37, "density_g_per_cm3": 3.83, "formation_energy_eV_per_atom": -2.624, "band_gap_eV": 4.06, "least_direct_gap_eV": 4.06, "magnetic_order": "antiferromagnetic", "net_spin_moment_μB_per_formula_unit": 0.0, "largest_atomic_spin_moment_μB": 4.21}, "structure": {"cell": {"a": 9.474, "b": 9.237, "c": 5.321, "beta": 102.46}, "sites": [["Mn", "4e", 0.2499, 0.0007, 0.4987], ["Mn", "4e", 0.25, 0.6458, 0.4991], ["Si", "4e", 0.0497, 0.1655, 0.7833], ["Si", "4e", 0.4507, 0.1652, 0.2193], ["O", "4e", 0.1036, 0.2271, 0.0766], ["O", "4e", 0.1252, 0.6632, 0.7826], ["O", "4e", 0.1257, 0.0126, 0.7601], ["O", "4e", 0.3743, 0.6633, 0.2152], ["O", "4e", 0.3752, 0.0117, 0.2386], ["O", "4e", 0.3962, 0.2702, 0.4286]], "relaxed_in": "HSEsol", "starting_structure": "a measured one from the Crystallography Open Database", "before_relaxation": {"space_group": "P2_1/c", "cell": {"a": 9.627, "b": 9.179, "c": 5.298, "beta": 103.29}, "sites": [["Mn", "4e", 0.2465, 0.0181, 0.4757], ["Mn", "4e", 0.249, 0.6507, 0.4809], ["Si", "4e", 0.0498, 0.1646, 0.805], ["Si", "4e", 0.4569, 0.1615, 0.2431], ["O", "4e", 0.1017, 0.2106, 0.1166], ["O", "4e", 0.1226, 0.659, 0.768], ["O", "4e", 0.1294, 0.0185, 0.7544], ["O", "4e", 0.3709, 0.6587, 0.1921], ["O", "4e", 0.3794, 0.0058, 0.2156], ["O", "4e", 0.3976, 0.2367, 0.4846]]}}, "measured": ["Measured at an unlisted temperature: a = 9.627 Å, b = 9.179 Å, c = 5.298 Å and β = 103.29° (Tokonami et al., Mineralogical Journal 9, 424, 1979; COD 1544671). That crystal was made under high pressure. The relaxed volume is 0.2% smaller. In the measured cell, the relaxed fractional coordinates put the farthest atom 0.42 Å from its measured place."], "notes_on_the_results": {"notes": ["Relaxed MnSiO₃: space group P2_1/c, which is within 0.1 Å of space group C2/c, 40 atoms in the primitive cell, 11.37 Å³ per atom, 3.83 g/cm³", "Neighbours: Mn1 has 6 O (4 at 2.01 to 2.10 and 2 at 2.91 to 2.94 Å) [2 more O at 3.16 to 3.20 Å]. Mn2 has 6 O (2 at 2.11, 2 at 2.12 and 2 at 2.29 Å) [MnO₆ octahedron, angles 79 to 99°]. Si1 and Si2 have 4 O at 1.60 to 1.64 Å [SiO₄ tetrahedron, angles 106 to 115°]. O1 has 2 Si at 1.64 Å (140° apart). O2 and O4 have 1 Si at 1.62 Å and 3 Mn at 2.10 to 2.29 Å. O3 and O5 have 1 Si at 1.60 Å and 2 Mn at 2.01 to 2.12 Å. O6 has 2 Si at 1.63 and 1.64 Å (141° apart) and 1 Mn at 2.91 Å. The shortest Mn–Mn distance is 2.98 Å, Mn–Si 3.06 Å and Si–Si 3.09 Å.", "DFT ends in this structure both from the starting structure and from a learned potential's guess. Those two relaxations were in r²SCAN, from whose result HSEsol went on.", "Formation energy: −2.624 eV per atom, from antiferromagnetic δ-Mn (space group Im-3m, not its usual form), Si (space group Fd-3m) and O₂ molecules.", "Magnetism: antiferromagnetic, with no net moment. Spins are opposed in all of the Mn1–Mn2 pairs at 2.98 Å and in all at 3.28 Å. The moments within atomic spheres, whose radii are about 0.4 of each atom's shortest bond and so grow with it, are Mn1 ±4.04, Mn2 ±4.21 μB. r²SCAN searched the magnetic orders from 63 collinear starts, and its best with opposed spins was then relaxed in HSEsol, as were parallel spins. In HSEsol it lies 22 meV per Mn below them. In r²SCAN itself, the best order with opposed spins lies 27 meV per Mn below parallel spins.", "r²SCAN had relaxed the crystal to 11.57 Å³ per atom.", "Band gap (HSEsol): 4.06 eV, direct, at Γ. On this structure r²SCAN's gap is 2.62 eV, and direct."]}, "run_times": {"this_calculation": ["The learned potential PET-OMat, first guess at the structure, which DFT may not use (40 atoms): 13 s on 4 vCPUs (Intel Xeon).", "r²SCAN single point, 22 runs (spin-polarised): from 17 s (40 atoms, 12 k-points) to 5.0 min (40 atoms, 84 k-points) on 4 vCPUs, summing to 23 min.", "r²SCAN single point, 49 runs (spin-polarised): from 6 s (40 atoms, 16 k-points, light settings) to 70 s (40 atoms, 84 k-points) on 16 vCPUs, summing to 13 min.", "r²SCAN single point, 3 runs (spin-polarised, light settings): from 3 s (80 atoms, 8 k-points) to 4 s (40 atoms, 54 k-points) on one H100 GPU, summing to 11 s.", "r²SCAN relaxation, 8 runs (40 atoms, spin-polarised): from 12 s (16 k-points, 5 steps) to 3.2 min (24 k-points, 17 steps) on 16 vCPUs, summing to 9.7 min.", "r²SCAN relaxation (40 atoms, 20 k-points, spin-polarised, 2 steps): 4 s on one H100 GPU.", "r²SCAN relaxation (40 atoms, 20 k-points, spin-polarised, 2 steps): 52 s on 4 vCPUs (Intel Xeon Platinum 8375C).", "HSEsol single point, 5 runs (40 atoms, spin-polarised): from 3.9 min (12 k-points) to 9.2 min (20 k-points) on 16 vCPUs (AMD EPYC), summing to 31 min.", "PBEsol+U single point, 2 runs (40 atoms, 6 k-points, spin-polarised): 10 to 16 s each on 4 vCPUs.", "HSEsol relaxation, 2 runs (40 atoms, 12 k-points, spin-polarised): 14 min (4 steps) and 33 min (9 steps) on 16 vCPUs (AMD EPYC).", "r²SCAN single point with band energies, 2 runs (40 atoms, 84 k-points, spin-polarised): 35 s (bands at 5 k-points) and 79 s (bands at 66 k-points) on 16 vCPUs (AMD EPYC).", "Together these used 29 vCPU-hours and 15 s of an H100."]}}